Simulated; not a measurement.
{"formula": "ZnWO4", "space_group": "P2/c", "property": "point defect", "of": {"defect": "interstitial O"}, "method": {"name": "r²SCAN supercell at one k-point, searched from several starting structures in PBEsol, corrected for its size, and set against HSE06's band edges", "program": "VASP 6.6.1, with our DFT code for the band edges and the permittivity, and pydefect 0.10.1 for the correction", "known_error": "This sort of defect wasn't checked systematically, but donors' levels deeper than 0.1 eV were 0.4 eV from measured ones on average, and anion vacancies' 0.6 eV; formation energies were 0.5 eV off for Schottky and Frenkel pairs, nearly all in halides, and a like calculation of neutral oxygen vacancies was 0.8 eV off."}, "notes": ["Charges from +2 to −2 were calculated, in a supercell of 96 atoms whose images lie 11.0 Å apart. There, at one mean-value k-point, away from Γ, VASP relaxed 17 defect structures with PBEsol, and then, with r²SCAN, the best at each charge that the defect held. A relaxation stops, often at its first step in the second functional, once it is predicted to gain under 4 meV more in the first or 8 meV in the second, and that gain is counted. One that runs out of steps may have up to 50 meV left. The size correction (after Kumagai and Oba) uses a static permittivity of 14 to 22 by axis.", "O₂ is taken as no richer than at 1000 K and 1 bar, and all else is at 0 K.", "Each charge's spin was chosen in PBEsol, at a k-point that splits degenerate levels, so a higher one may be the true one. Only its likeliest places were calculated, so a lower one may have been missed. Only the nearest neighbours are listed, so longer bonds may be left out. In such a compound of W, HSE06's gap may be too wide as well as too narrow, and the levels' depths err with it. The edges' error also passes into the formation energies of charged states, and of those with a shallow or localised carrier.", "The remaining notes are on the crystal's structure and ground state.", "In a wide-gap oxide of Ti, V, Nb, Ta, Mo or W, the gap in r²SCAN is typically 0 to 15% below the measured edge of absorption, by our tests."], "caution": "Some of these results are doubtful; see the notes after them.", "values": {"host_band_gap_eV": 4.39, "stable_charges": [1, 0, -2], "further_charges_may_be_stable": true, "transition_levels": [{"charges": "+1/0", "above_valence_band_eV": 1.4, "below_conduction_band_eV": 2.99}, {"charges": "0/-2", "above_valence_band_eV": 3.19, "below_conduction_band_eV": 1.19}], "formation_energy_with_fermi_level_at_valence_band_top_eV": {"+1": 1.84, "0": 3.23, "-1": 6.67, "-2": 9.62}, "formation_energy_with_fermi_level_in_mid_gap_eV": 3.23, "growth_for_these_energies": {"favours_the_defect": "most", "chemical_potentials_from_elements_at_0_K_eV": {"O": -1.1}, "in_equilibrium_with": ["O₂ gas at 1000 K and 1 bar"]}, "opposite_growth": {"chemical_potentials_from_elements_at_0_K_eV": {"O": -3.16}, "in_equilibrium_with": ["solid ZnO from the Materials Project", "solid Zn₂W₃O₈ from our own calculations"], "adds_to_formation_energy_eV": 2.06}, "unpaired_electrons": {"+1": 1, "0": 0, "-2": 0}, "capture_of_a_carrier": {"charge_before": -2, "captures": "hole", "zero_phonon_line_eV": 2.94, "relaxation_energy_eV": 1.19, "mean_phonon_energy_meV": 48, "huang_rhys_factor": 24.9, "classical_barrier_to_nonradiative_capture_eV": 0.65, "emission_peak_if_radiative_eV": 1.76, "emission_width_at_300_K_eV": 0.66}}, "structure": {"cell": {"a": 4.675, "b": 5.725, "c": 4.912, "beta": 90.56}, "sites": [["Zn", "2e", 0, 0.1795, 0.25], ["W", "2f", 0.5, 0.683, 0.25], ["O", "4g", 0.2438, 0.124, 0.5969], ["O", "4g", 0.2832, 0.394, 0.0635]], "relaxed_in": "r²SCAN", "starting_structure": "a measured one from the Crystallography Open Database"}, "ground_state": {"method": "r²SCAN", "program": "our DFT code", "energy_above_hull_meV_per_atom": 0, "magnetic_order": "none"}, "notes_on_the_results": {"notes": ["Aligned by the mean electrostatic potential, HSE06's valence-band top lies 0.80 eV below r²SCAN's, and its conduction-band bottom 0.41 eV above r²SCAN's, whose gap is 3.18 eV with the supercell's settings. These values leave out spin–orbit coupling, which hardly changes the ground state's gap. Unless it is said below, a deep level stays put while those edges move, so its depth changes by that edge's shift.", "The level (0/−2) takes more than one electron at once (negative U), and there the charge −1 lies 0.25 eV higher.", "At a charge of −2, it has 2 W at 1.95 to 2.12 Å, 1 Zn at 2.18 Å and 3 O at 2.21 to 2.31 Å, and one O atom has moved 0.8 Å away from it. At a charge of 0, it has 1 O at 1.47 Å, and one O atom has moved 0.7 Å away from it. At a charge of +1, with one unpaired electron and 76% of the atoms' spin on two O, it has 1 O at 1.34 Å. At a charge of +2, it has 1 O at 1.34 Å.", "From its element at 0 K, whatever else that would form, it costs 1.10 eV less.", "At a charge of −2 the defect can capture a hole from the valence-band top, which frees 2.94 eV. The atoms then move, by 3.2 amu^½ Å in mass-weighted distance, and give 1.19 eV to phonons, so the emission peaks at 1.76 eV. Of that relaxation, 0.26 eV is the correction for the cell's size, mostly for the ions' polarisation beyond it. The motion and its forces are only those within the cell. By the forces that set off that motion, the phonons' mean energy is 48 meV, and so the Huang–Rhys factor is 25. That makes the band 0.56 eV wide at half its height in the cold, and 0.66 eV at 300 K. The two states' parabolas cross 0.65 eV up, which is the classical barrier to capture without light. Any error in HSE06's gap passes into these energies. This capture is at the level (−1/−2), 2.94 eV above the valence-band top and 1.44 eV below the conduction-band bottom. That isn't among the levels above, since the state at a charge of −1 misses being stable by 0.25 eV where it comes nearest. In that state, with one unpaired electron and 75% of the atoms' spin on two O, it has 2 W at 2.01 to 2.13 Å and 4 O at 2.01 to 2.41 Å. Stiff modes rule the phonons' mean energy, so the Huang–Rhys factor is a lower bound. The hole is taken from its band's edge, though by this method it first traps itself in this crystal, by 0.41 eV, which would lower the zero-phonon line by as much. In our tests in GaN, this method's emission peaks were 0.15 to 0.9 eV too low.", "At a charge of +2, but for the move of the valence-band top to HSE06's, holes are bound hardly more deeply than in the perfect crystal, if at all, and may lie on the host. So that charge isn't counted. Whether a charge more positive than +1 is stable isn't known, since that turns on an energy that this method can't give.", "These numbers aren't settled, and are only for information. With the Fermi level at the valence-band top, the formation energy came out at 1.52 eV at a charge of +2. Counted from the valence-band top, the runs put the level (+2/+1) at 0.32 eV.", "The remaining notes are on the crystal's structure and ground state.", "Learned potentials relaxed some other structures of this formula and put them higher, and DFT didn't calculate them, so one may still be lower."]}, "run_times": {"this_property": ["Our DFT code, r²SCAN single point (12 atoms, 72 k-points): 9 s on 4 vCPUs (Intel Xeon Platinum 8259CL).", "Our DFT code, HSE06 single point with band energies (12 atoms, 48 k-points, bands at 5 k-points): 36 s on 16 vCPUs (AMD EPYC).", "Our DFT code, r²SCAN single point with band energies (12 atoms, 160 k-points, bands at 4 k-points): 10 s on 4 vCPUs (Intel Xeon 6975P-C).", "Our DFT code, r²SCAN DFPT Γ-point phonons, permittivity and Born charges with their ground state (12 atoms, 72 k-points, further k-points of its own for the field's response): 55 s on 4 vCPUs (Intel Xeon 6975P-C).", "pydefect, finite-size charge corrections, 18 runs: 2 to 3 s each on 4 vCPUs, summing to 42 s.", "Its runs, timed or not, include those on the perfect crystal, and any on an element, but not those behind its hull of competing phases."]}}